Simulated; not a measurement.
{"material": "amorphous SiO₂/largely crystalline HfO₂ with an oxide layer of 50% Al and 50% Dy", "family": "dipole layers between amorphous silica and largely crystalline hafnia", "design": {"dopant": "Al", "codopant": "Dy", "share": 50}, "added_cations_1e14_per_cm2": {"Al": 3.63, "Dy": 3.63}, "method": "Learned potentials made this structure. NEP89 quenched the two films, and PET-MAD relaxed them, and then, with every mass set to 25 u, melted the middle of the stack at 5000 K, held it at 3200 K for 4.5 ps, cooled it to 1400 K in 9 ps and then to 100 K, and relaxed it. r²SCAN in our DFT code at 500 eV (PAW, Γ point, dipole correction) then relaxed it for up to 12 steps, towards 0.12 eV/Å. Atoms tagged 0 stayed where the potentials put them, and those tagged 2 moved as one body. The undoped stacks' and crystalline oxides' values were calculated beforehand in our DFT code, with the same PAW files. A threshold shift is the vacuum step of a blank, which is the same stack with a layer of HfO₂, less this stack's. The learned potential is poor for open 4f shells, so it melted Y in place of Dy, and only the DFT relaxation tells the two apart. There Dy is trivalent, with its 4f electrons held in the core, so their levels are left out of the gap.", "check_against_measurements": "This method missed its check: for six elements, differences between mean shifts were 0.32 V off, where 0.25 was allowed and predicting no change gives 0.44. That supports a large change's direction, and not its size. The other quantities are unchecked. Measured with Al alone, in other stacks: +40 mV for each 10¹⁴/cm² (Suarez-Segovia et al., IEEE Electron Device Letters), and +0.12 V for 0.56 nm of its oxide (Zheng et al., IEEE Transactions on Electron Devices, 2022). Measured with Dy alone, in other stacks: about −0.25 V from a 1 nm cap, of which an unknown share reached the interface (Van Elshocht et al., Journal of Vacuum Science and Technology B 27, 209, 2009).", "limits": "There is no silicon channel, gate metal or fixed charge, and the layer was put at the interface by hand. The potentials have no explicit long-range electrostatics. PET-MAD's energies favour large dipoles more than r²SCAN's do, so it probably exaggerates differences between layers. The slab's free faces can set its gap. The melt's height is fixed by an assumed volume for each oxide, which the added thickness mostly repeats.", "note": "This is one small glass. Its step scatters from glass to glass by 0.6 to 1.2 V, depending on the layer, so only the mean of many is a prediction. A state's shares are as our DFT code divides it among the atoms, and another division would give other shares.", "caution": "Some of these results are doubtful; see the notes after them.", "zero_of_the_shifts": "The blank only adds HfO₂ to HfO₂, which should shift nothing, yet its vacuum step lies 0.26 ± 0.05 V from that of the stack with no layer, for an unknown cause. So the zero of these shifts is unsure by about that much, and those from the blank were mostly more negative than the measured ones. This layer's mean shift is negative from the blank and positive from the stack with no layer, so the calculation doesn't show which way it moves a threshold.", "threshold_shift_of_all_cells_V": {"mean": -0.203, "standard_error": 0.077, "cells": 127, "mean_from_the_stack_with_no_layer": 0.067}, "r2SCAN": {"vacuum_step_hafnia_less_silica_eV": -1.96, "slab_gap_eV": 4.324, "highest_filled_state_shares": {"O": 0.95, "Si": 0.04, "Hf": 0.0, "Dy": 0.01, "Al": 0.0}, "lowest_empty_state_shares": {"O": 0.4, "Si": 0.0, "Hf": 0.6, "Dy": 0.0, "Al": 0.0}, "threshold_shift_V": 0.578, "largest_force_left_eV_per_angstrom": 0.386, "dopants": {"Al": {"effective_coordination_number": 4.23, "oxygen_bond_angstrom": 1.809, "share_of_its_oxygens_on_Si": 0.25, "share_of_its_oxygens_on_Hf": 0.69}, "Dy": {"effective_coordination_number": 4.75, "oxygen_bond_angstrom": 2.214, "share_of_its_oxygens_on_Si": 0.59, "share_of_its_oxygens_on_Hf": 0.41}}, "Si_O_Si_bridges": 41, "oxygens_on_one_Si": 14, "O_O_bonds": 0}, "structure_from_the_learned_potentials": {"cell_angstrom": [10.5, 10.5, 29.0], "elements": "O O O O O O O O Si O Si O O O Si O Si O O Si O Si O O Si Si Si O O O Si O O O Si O Si O O O Si O O O O O O O O Si Si Si Si O Si O O O O Si O O Si O Si O Si O O O Si Si Hf O O Hf Hf O O O O Hf O O O O O Hf O Hf O O O O Hf O O Hf O Hf O Hf O O O O O O Hf O O O O Hf Hf Hf O Hf O O Hf O O O Hf O Hf O O O Hf Hf O O Hf O Hf O O O Hf O Hf O O O O O O O Dy O O O Al Dy Dy Dy O O Al Al Al O", "tags": "00101010110110110010100000011110010101010110100010100010111100111010101121212222121221211112112121121212221122221211212211212212212211211112121111111111111111111111", "positions_angstrom": [[5.346, 7.885, 5.573], [6.791, 5.822, 5.973], [10.204, 9.392, 12.098], [0.037, 2.566, 6.789], [5.883, 6.755, 11.193], [3.437, 4.273, 8.208], [7.73, 5.167, 12.131], [1.665, 0.792, 5.82], [3.117, 9.52, 16.248], [7.084, 0.474, 10.676], [1.586, 2.216, 6.583], [7.024, 4.891, 9.662], [1.461, 9.623, 10.213], [2.336, 8.826, 7.319], [7.625, 10.092, 9.4], [1.752, 3.498, 9.97], [7.77, 0.373, 6.421], [4.191, 5.452, 5.949], [5.167, 1.487, 12.192], [1.474, 7.513, 7.795], [5.331, 4.139, 11.621], [8.383, 5.905, 6.243], [7.542, 0.557, 8.017], [5.347, 9.317, 7.769], [9.937, 8.491, 6.033], [5.214, 8.133, 8.884], [2.143, 9.734, 5.958], [0.097, 1.224, 11.082], [2.533, 7.825, 11.908], [3.967, 8.431, 9.841], [10.49, 10.195, 10.699], [5.153, 6.782, 7.968], [8.458, 3.424, 8.108], [3.145, 2.922, 12.606], [2.932, 2.97, 9.022], [10.42, 7.482, 16.682], [5.375, 6.476, 6.371], [9.907, 6.723, 12.133], [8.534, 5.994, 7.868], [7.612, 9.723, 15.406], [9.028, 3.075, 6.61], [1.932, 8.872, 15.323], [9.56, 4.885, 10.226], [8.937, 9.77, 6.122], [10.171, 4.31, 12.824], [9.098, 7.178, 5.496], [3.725, 9.862, 5.517], [1.899, 6.135, 7.016], [9.226, 9.827, 9.69], [8.52, 4.809, 8.978], [6.303, 7.888, 12.315], [2.922, 4.879, 6.777], [5.168, 9.394, 6.14], [10.449, 7.977, 7.487], [9.436, 8.158, 12.712], [0.84, 8.941, 5.254], [6.739, 8.661, 9.516], [7.216, 0.734, 13.378], [9.802, 8.089, 14.29], [7.324, 0.764, 15.006], [6.382, 10.398, 5.707], [2.355, 1.893, 7.969], [2.413, 8.295, 10.386], [4.1, 2.414, 10.02], [6.307, 0.361, 12.084], [8.192, 1.866, 5.913], [4.39, 2.779, 11.588], [2.261, 3.598, 5.985], [1.728, 7.221, 9.362], [8.988, 4.465, 5.758], [9.335, 5.234, 11.821], [6.441, 5.2, 11.122], [3.898, 2.368, 23.321], [9.918, 4.325, 16.814], [2.609, 4.122, 23.691], [5.338, 7.659, 18.444], [1.232, 4.12, 22.221], [0.11, 9.371, 21.925], [7.89, 5.864, 21.731], [7.884, 9.366, 21.73], [4.323, 2.48, 17.925], [3.894, 9.368, 23.322], [6.174, 7.496, 16.49], [5.363, 5.87, 21.924], [5.048, 7.619, 23.742], [6.703, 4.083, 20.084], [2.636, 9.369, 21.739], [5.483, 4.151, 18.372], [1.464, 5.743, 18.072], [8.014, 3.714, 16.472], [5.951, 9.524, 17.819], [7.854, 7.617, 23.683], [6.666, 0.919, 20.026], [5.601, 9.363, 12.219], [1.231, 7.622, 22.223], [9.312, 4.057, 19.372], [2.603, 0.619, 23.693], [2.626, 9.331, 19.608], [1.309, 2.586, 18.171], [3.9, 5.868, 23.319], [5.704, 4.022, 16.118], [6.483, 4.12, 22.216], [3.417, 8.693, 17.65], [10.295, 7.621, 23.746], [5.05, 4.119, 23.744], [2.606, 7.622, 23.695], [2.882, 0.582, 16.539], [1.459, 4.182, 20.075], [9.143, 9.368, 23.314], [2.64, 5.872, 21.738], [0.112, 2.371, 21.925], [5.359, 9.371, 21.926], [4.252, 5.859, 17.952], [9.145, 2.37, 23.315], [5.627, 0.885, 18.373], [0.465, 0.688, 17.899], [5.046, 0.62, 23.746], [2.792, 2.363, 19.585], [7.853, 0.622, 23.679], [10.293, 0.62, 23.743], [6.089, 5.956, 15.301], [8.195, 2.045, 15.445], [7.856, 4.122, 23.692], [6.624, 7.271, 19.876], [6.476, 0.621, 22.214], [7.886, 2.378, 21.731], [2.64, 5.475, 16.288], [0.115, 5.872, 21.93], [10.297, 4.118, 23.745], [1.532, 0.669, 20.018], [1.229, 0.62, 22.221], [9.144, 5.868, 23.317], [9.337, 1.165, 18.798], [3.958, 7.67, 19.898], [6.479, 7.62, 22.213], [3.984, 4.111, 19.814], [2.845, 5.853, 19.702], [0.972, 9.273, 18.372], [3.963, 0.491, 19.455], [2.638, 2.367, 21.739], [8.079, 5.815, 19.617], [5.36, 2.371, 21.926], [8.147, 2.382, 19.711], [9.484, 6.975, 19.185], [2.511, 3.656, 15.927], [5.861, 0.899, 15.875], [6.981, 2.569, 18.0], [10.368, 0.017, 16.191], [4.12, 6.002, 15.107], [5.769, 7.201, 13.685], [10.041, 5.914, 15.077], [7.148, 5.311, 17.82], [1.632, 6.204, 14.777], [4.406, 9.187, 15.274], [0.131, 8.901, 15.65], [1.081, 2.918, 11.806], [3.224, 7.608, 13.86], [4.047, 2.288, 15.617], [7.864, 8.224, 12.41], [1.475, 7.508, 20.016], [0.386, 4.159, 18.459], [6.058, 9.249, 16.022], [0.407, 7.516, 18.408], [7.939, 5.152, 15.052]]}, "structure_after_r2SCAN": {"cell_angstrom": [10.5, 10.5, 29.0], "elements": "O O O O O O O O Si O Si O O O Si O Si O O Si O Si O O Si Si Si O O O Si O O O Si O Si O O O Si O O O O O O O O Si Si Si Si O Si O O O O Si O O Si O Si O Si O O O Si Si Hf O O Hf Hf O O O O Hf O O O O O Hf O Hf O O O O Hf O O Hf O Hf O Hf O O O O O O Hf O O O O Hf Hf Hf O Hf O O Hf O O O Hf O Hf O O O Hf Hf O O Hf O Hf O O O Hf O Hf O O O O O O O Dy O O O Al Dy Dy Dy O O Al Al Al O", "tags": "00101010110110110010100000011110010101010110100010100010111100111010101121212222121221211112112121121212221122221211212211212212212211211112121111111111111111111111", "positions_angstrom": [[5.346, 7.885, 5.573], [6.791, 5.822, 5.973], [10.187, 9.42, 12.115], [0.037, 2.566, 6.789], [5.801, 6.619, 11.325], [3.437, 4.273, 8.208], [7.841, 5.183, 12.101], [1.665, 0.792, 5.82], [3.005, 9.123, 15.989], [6.944, 0.398, 10.636], [1.586, 2.216, 6.583], [7.043, 4.903, 9.69], [1.438, 9.616, 10.194], [2.336, 8.826, 7.319], [7.6, 10.058, 9.382], [1.815, 3.476, 10.052], [7.77, 0.373, 6.421], [4.191, 5.452, 5.949], [5.103, 1.317, 12.258], [1.474, 7.513, 7.795], [5.472, 3.958, 11.691], [8.383, 5.905, 6.243], [7.542, 0.557, 8.017], [5.347, 9.317, 7.769], [9.937, 8.491, 6.033], [5.214, 8.133, 8.884], [2.143, 9.734, 5.958], [0.142, 1.238, 11.102], [2.449, 7.744, 11.835], [3.96, 8.433, 9.838], [10.487, 10.209, 10.708], [5.153, 6.782, 7.968], [8.458, 3.424, 8.108], [3.207, 2.799, 12.622], [2.932, 2.97, 9.022], [10.121, 7.07, 16.406], [5.375, 6.476, 6.371], [9.871, 6.846, 11.522], [8.534, 5.994, 7.868], [7.424, 9.297, 15.235], [9.028, 3.075, 6.61], [1.759, 8.574, 15.086], [9.622, 4.705, 10.151], [8.937, 9.77, 6.122], [10.265, 4.538, 12.746], [9.098, 7.178, 5.496], [3.725, 9.862, 5.517], [1.899, 6.135, 7.016], [9.2, 9.866, 9.723], [8.52, 4.809, 8.978], [6.327, 7.747, 12.415], [2.922, 4.879, 6.777], [5.168, 9.394, 6.14], [10.449, 7.977, 7.487], [9.428, 8.076, 12.46], [0.84, 8.941, 5.254], [6.751, 8.598, 9.484], [7.245, 0.529, 13.307], [9.771, 7.668, 13.984], [7.188, 0.375, 14.937], [6.382, 10.398, 5.707], [2.355, 1.893, 7.969], [2.394, 8.285, 10.346], [4.128, 2.388, 10.004], [6.264, 0.177, 12.076], [8.192, 1.866, 5.913], [4.448, 2.662, 11.572], [2.261, 3.598, 5.985], [1.722, 7.199, 9.343], [8.988, 4.465, 5.758], [9.408, 5.317, 11.632], [6.486, 5.13, 11.176], [3.434, 1.832, 23.011], [9.842, 3.895, 16.452], [2.145, 3.586, 23.381], [4.94, 7.28, 18.186], [0.768, 3.584, 21.911], [-0.354, 8.835, 21.614], [7.426, 5.328, 21.42], [7.42, 8.83, 21.42], [3.842, 2.082, 17.74], [3.43, 8.832, 23.012], [6.003, 6.925, 16.436], [4.899, 5.334, 21.613], [4.584, 7.083, 23.432], [6.3, 3.573, 19.789], [2.172, 8.833, 21.428], [5.06, 3.638, 18.092], [1.252, 5.201, 17.702], [7.951, 3.246, 16.488], [5.59, 9.065, 17.436], [7.39, 7.081, 23.372], [6.062, 0.405, 19.648], [5.557, 9.195, 12.285], [0.767, 7.086, 21.913], [8.772, 3.357, 18.664], [2.139, 0.083, 23.383], [2.218, 8.836, 19.327], [0.88, 2.022, 17.884], [3.436, 5.332, 23.009], [5.239, 3.505, 15.864], [6.019, 3.584, 21.906], [3.069, 8.263, 17.403], [9.831, 7.085, 23.436], [4.586, 3.583, 23.434], [2.142, 7.086, 23.384], [3.134, 0.188, 16.2], [0.964, 3.69, 19.755], [8.679, 8.832, 23.004], [2.176, 5.336, 21.428], [-0.352, 1.835, 21.615], [4.895, 8.835, 21.616], [3.954, 5.415, 17.667], [8.681, 1.834, 23.004], [5.084, 0.434, 17.849], [-0.039, 0.164, 17.767], [4.582, 0.084, 23.436], [2.384, 1.856, 19.275], [7.389, 0.086, 23.369], [9.829, 0.084, 23.433], [5.943, 5.393, 15.223], [8.138, 1.536, 15.539], [7.392, 3.586, 23.382], [6.262, 6.758, 19.563], [6.012, 0.085, 21.904], [7.423, 1.842, 21.421], [2.568, 4.827, 15.967], [-0.349, 5.336, 21.62], [9.833, 3.582, 23.435], [1.07, 0.159, 19.75], [0.766, 0.084, 21.911], [8.68, 5.332, 23.007], [8.765, 0.421, 18.597], [3.55, 7.176, 19.65], [6.015, 7.084, 21.903], [3.547, 3.654, 19.573], [2.473, 5.375, 19.401], [0.557, 8.75, 18.156], [3.464, -0.018, 19.081], [2.174, 1.831, 21.429], [7.634, 5.261, 19.304], [4.896, 1.835, 21.615], [7.593, 1.726, 19.396], [9.204, 6.149, 18.778], [2.27, 3.063, 15.394], [5.667, 0.6, 15.572], [6.504, 2.052, 17.708], [10.166, -0.426, 15.97], [4.003, 5.473, 14.69], [6.064, 7.033, 13.85], [9.827, 5.486, 14.848], [6.754, 4.772, 17.486], [1.482, 5.83, 14.719], [4.248, 8.572, 15.064], [-0.02, 8.48, 15.411], [1.09, 2.925, 11.865], [2.968, 7.184, 13.754], [3.952, 1.919, 14.854], [7.853, 8.206, 12.229], [1.047, 6.957, 19.717], [0.055, 3.67, 18.122], [5.935, 8.544, 15.693], [0.07, 6.97, 18.11], [7.745, 4.542, 14.952]]}, "notes_on_the_results": {"known_limit": "Where our DFT code holds a lanthanide's 4f shell in the core, it uses pslibrary's PAW files with an added f projector. That projector was set by agreement with VASP, so a repeat in VASP isn't wholly independent. "}, "run_times": ["melt and quench of 2 cells with the learned potential PET-MAD, 64 runs (164 atoms): 2,225 to 6,183 s each on 4 vCPUs (AMD EPYC, Intel Xeon).", "r²SCAN relaxation in our DFT code, 128 runs (164 atoms): 113 to 864 s each on 16 vCPUs (AMD EPYC, Intel Xeon).", "HSE06 single point in our DFT code, 4 runs (164 atoms): 510 to 821 s each on 16 vCPUs (AMD EPYC, Intel Xeon)."]}